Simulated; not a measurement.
{"formula": "CoNi2Pt", "space_group": "I-4m2", "property": "electric field gradients and quadrupole couplings", "method": {"name": "r²SCAN", "program": "our DFT code", "known_error": "These runs use our DFT code's usual PAW data, as the ground state did."}, "notes": ["The gradients are for atoms at rest. Vzz is the tensor's principal value of largest size. A coupling is the size of eQVzz/h, for the isotope's tabulated quadrupole moment Q (Stone, IAEA, INDC(NDS)-0833, 2021). A site's number counts its element's sites in the structure's order.", "Spin–orbit coupling is left out, which can move the gradients at and beside Pt. In our tests it moved some heavy elements' by next to nothing, and Bi's in Bi₂Se₃ by over half.", "We haven't compared a gradient at Pt with measurement, so the known error doesn't cover it.", "The gradients are those of the magnetic state, whose order, uneven filling of the orbitals or slight distortion can give a site a gradient or an asymmetry that the structure's symmetry forbids. Where it makes a site's atoms differ, the largest is given. An NQR line leaves out the hyperfine field of that order, which would split it.", "The remaining notes are on the crystal's structure and ground state.", "r²SCAN puts the magnetic metals Cr, Fe and Co too low in energy beside many of their compounds, so one that has been made can seem unstable, most of all where that element is among its competing phases.", "r²SCAN can give a metal moments that are too large, or that the real one lacks, and can choose the wrong order."], "caution": "Some of these results are doubtful; see the notes after them.", "structure": {"cell": {"a": 3.635, "c": 7.239}, "sites": [["Co", "2a", 0, 0, 0], ["Ni", "2b", 0, 0, 0.5], ["Ni", "2c", 0, 0.5, 0.25], ["Pt", "2d", 0, 0.5, 0.75]], "relaxed_in": "r²SCAN", "starting_structure": "a calculated one from the Alexandria database"}, "values": {"sites": {"Co": {"Vzz_1e21_V_per_m2": -3.0, "asymmetry": 0.0, "isotope": "59Co", "quadrupole_coupling_size_MHz": 30.5, "highest_NQR_line_MHz": 6.54}, "Ni1": {"Vzz_1e21_V_per_m2": 1.3, "asymmetry": 0.0, "isotope": "61Ni", "quadrupole_coupling_size_MHz": 5.09, "highest_NQR_line_MHz": 2.54}, "Ni2": {"Vzz_1e21_V_per_m2": -0.38, "asymmetry": 0.0, "isotope": "61Ni", "quadrupole_coupling_size_MHz": 1.49, "highest_NQR_line_MHz": 0.746}, "Pt": {"Vzz_1e21_V_per_m2": -0.81, "asymmetry": 0.0, "Vzz_axis": "along c"}}}, "ground_state": {"method": "r²SCAN", "program": "our DFT code", "energy_above_hull_meV_per_atom": 19, "magnetic_order": "ferromagnetic"}, "notes_on_the_results": {"notes": ["At Pt, a coarser mesh of k-points changes the gradient by 5%.", "By Löwdin's projections in our DFT code, Pt's d orbitals hold 9.05 electrons, and dxy + dx²−y² − (dxz + dyz)/2 − dz² is −0.02, with z along the axis of Vzz. These counts move charge from anions to cations, so they compare only between sites with like neighbours, and to about 0.03 electron. A positive imbalance makes Vzz more positive, but uneven p orbitals, which aren't counted, often outweigh it.", "The gradient at Pt is what is left of large parts that cancel.", "The gradient at Ni1 and Ni2 is less sure than the known error says. In our repeats of gradients over 0.3 × 10²¹ V/m² that passed our other checks, our DFT code's and VASP's sizes differed by over a quarter at 17 of 48 sites of Ni, against 4% of the sites of most other elements.", "At Co, Ni1 and Ni2, a coarser mesh of k-points may change the gradient by up to a quarter, or by 0.04 × 10²¹ V/m² where it is small."]}, "run_times": {"this_property": ["Our DFT code, r²SCAN single point with electric field gradients (4 atoms, 21,296 k-points, spin-polarised): 5.7 min on 16 vCPUs (Intel Xeon).", "Our DFT code, r²SCAN single point with electric field gradients on a coarser k-mesh as a check (4 atoms, 8,192 k-points, spin-polarised): 6.6 min on 4 vCPUs (Intel Xeon).", "Our DFT code, r²SCAN single point (4 atoms, 4,500 k-points, spin-polarised): 2.4 min on 4 vCPUs (AMD EPYC).", "Together these used 2.1 vCPU-hours."]}}